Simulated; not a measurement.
{"formula": "Zn2Ge", "space_group": "Fm-3m", "property": "band gap", "method": {"name": "HSE06, without phonons or spin–orbit coupling", "program": "dft", "known_error": "In our tests HSE06 closed several narrow gaps, of up to 0.3 eV, and an optical one of 0.75 eV. A zero can also be false where the real crystal has a lower symmetry."}, "values": {"band_gap_eV": 0.0}, "structure": {"cell": {"a": 5.962}, "sites": [["Zn", "8c", 0.25, 0.25, 0.25], ["Ge", "4a", 0, 0, 0]], "relaxed_in": "r²SCAN", "starting_structure": "a calculated one from the Open Quantum Materials Database"}, "ground_state": {"method": "r²SCAN", "program": "dft", "energy_above_hull_meV_per_atom": 77, "band_gap_eV": 0.0, "magnetic_order": "none"}, "run_times": {"this_property": ["HSE06 single point with band energies (3 atoms, 7×7×7 k-mesh, bands at 3 k-points): 7 s on 16 vCPUs (AMD EPYC)."]}}